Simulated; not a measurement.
{"formula": "Sc3MgIr4", "space_group": "R-3m", "property": "plasma frequency and Fermi velocity", "method": {"name": "r²SCAN", "program": "The DFT code and BoltzTraP2 26.3.1", "known_error": "In our tests on 28 metals, its plasma frequencies missed the measured ones by 13% in the median and were mostly too high, most of all in the magnets Fe and FeSn, at 1.7 and 2.6 times the measured."}, "notes": ["BoltzTraP2 interpolated the bands from 512 irreducible k-points. The sums over the Fermi surface are at 300 K, without spin–orbit coupling. The plasma frequency is Drude's, unscreened. All electrons are taken to have one mean free path λ, which isn't calculated. Correlations that make electrons heavier are left out."], "structure": {"cell": {"a": 4.502, "c": 22.006}, "sites": [["Sc", "3a", 0, 0, 0], ["Sc", "6c", 0, 0, 0.2471], ["Mg", "3b", 0, 0, 0.5], ["Ir", "6c", 0, 0, 0.1243], ["Ir", "6c", 0, 0, 0.3746]], "relaxed_in": "r²SCAN", "starting_structure": "a calculated one from the Alexandria database"}, "values": {"plasma_frequency_eV": 6.14, "rms_fermi_velocity_1e5_m_per_s": 8.2, "resistivity_times_mean_free_path_1e-16_ohm_m2": 11.2, "lowest_plasma_frequency_eV": 6.08, "highest_plasma_frequency_eV": 6.27, "resistivity_times_mean_free_path_along_best_axis_1e-16_ohm_m2": 10.8, "resistivity_times_mean_free_path_along_worst_axis_1e-16_ohm_m2": 11.4}, "ground_state": {"method": "r²SCAN", "program": "dft", "energy_above_hull_meV_per_atom": 0, "magnetic_order": "none"}, "notes_on_the_results": {"notes": ["The plasma frequency is 6.08 eV in the ab plane and 6.27 along c, with a root mean square of 6.14. On their own k-mesh, these sums have 0.35 states per eV and atom at the Fermi level.", "The resistivity times λ is 11.4 × 10⁻¹⁶ Ω m² in the ab plane and 10.8 along c, with a harmonic mean of 11.2."]}, "run_times": {"this_property": ["r²SCAN single point with band energies, 2 runs (8 atoms, 392 k-points): 16 s (bands at 80 k-points) and 22 s (bands at 169 k-points) on 4 vCPUs (AMD EPYC).", "r²SCAN single point with band energies, 3 runs (8 atoms, 392 k-points): from 12 s to 16 s (both of those: bands at 320 k-points) on 16 vCPUs (AMD EPYC), summing to 40 s.", "BoltzTraP2, band interpolation and Boltzmann transport, 3 runs (8 atoms): from 9 s (4 bands, 169 irreducible k-points) to 10 s (3 bands, 80 irreducible k-points) on 4 vCPUs (AMD EPYC), summing to 28 s.", "Together these used 15 vCPU-minutes."]}}